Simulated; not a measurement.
{"formula": "LiAgNpBr6", "space_group": "P-31c", "property": "relaxed structure and formation energy", "method": {"name": "r²SCAN+rVV10", "program": "dft", "known_error": "On compounds of Pa to Cm in our tests, with or without rVV10, it missed over 50 measured formation enthalpies by 0.07 to 0.08 eV per atom and 147 volumes by 2.2% on average."}, "notes": ["A learned potential took the relaxation's first steps, and DFT finished it. No distortion of lower symmetry was looked for, except any that an order of spins or orbitals brings, so the crystal may be unstable against one.", "The values with spin–orbit coupling rest on a further run, with no atom moved and the spins started along c. All the others leave it out. With Pa to Cm we haven't tested the coupling's effect on the formation energy against measurement, and it can differ much between functionals and between programs.", "The hull is built from a list of measured and predicted phases of these elements, in the same method. Most of those were relaxed by a learned potential and then loosely by DFT, which in a few left the potential's cell as it was.", "In our tests the cohesive energies of 22 transition metals missed by 0.4 eV per atom on average, and a compound carries its elements' errors in proportion.", "In our tests the cohesive energies of Th to Cm missed by up to 1 eV per atom.", "The formation energy is relative to bcc Li, fcc Ag, α-Np and solid Br₂.", "Our list of phases has no other structure of this formula, so none was compared.", "A partly filled 5f shell has several states in r²SCAN, and a calculation can end in one that is up to 0.1 eV per atom above the lowest, with another gap and another ranking of the magnetic orders.", "The moments on neptunium are the spins alone, without the orbital moment, which opposes the spin and is usually as large or larger. The real moments on neptunium, and their order, may be quite different, or they may vanish.", "Neptunium has no stable isotope, so this crystal is radioactive.", "r²SCAN+rVV10 can choose the wrong magnetic order, or give one to a crystal that really has none."], "caution": "Some of these results are doubtful; see the notes after them.", "structure": {"cell": {"a": 6.857, "c": 12.65}, "sites": [["Li", "2c", "1/3", "2/3", 0.25], ["Ag", "2b", 0, 0, 0], ["Np", "2d", "2/3", "1/3", 0.25], ["Br", "12i", 0.005, 0.3469, 0.1257]], "relaxed_in": "r²SCAN+rVV10", "before_relaxation": {"source": "a calculated one from the Alexandria database", "space_group": "P-31c", "cell": {"a": 6.975, "c": 12.946}, "sites": [["Li", "2c", "1/3", "2/3", 0.25], ["Ag", "2b", 0, 0, 0], ["Np", "2d", "2/3", "1/3", 0.25], ["Br", "12i", 0.0005, 0.3448, 0.128]]}}, "values": {"formation_energy_eV_per_atom": -1.393, "energy_above_hull_meV_per_atom": 5, "cohesive_energy_eV_per_atom": 3.46, "band_gap_eV": 1.39, "gap_is_direct": false, "least_direct_gap_eV": 1.43, "density_g_per_cm3": 5.36, "volume_Å3_per_atom": 28.62, "magnetic_order": "ferromagnetic", "kind_of_order_is_decided_in_this_method": false, "net_moment_μB_per_formula_unit": 3.0, "formation_energy_with_spin_orbit_eV_per_atom": -1.386, "band_gap_with_spin_orbit_eV": 1.31, "dimensions_of_bonding": 3, "is_polar": false, "nearest_neighbours_Å": {"Li–Br": 2.72, "Np–Br": 2.77, "Ag–Br": 2.85}, "neighbours": {"Li": "6 Br at 2.72 Å [LiBr₆ octahedron]", "Ag": "6 Br at 2.85 Å [AgBr₆ octahedron]", "Np": "6 Br at 2.77 Å [NpBr₆ octahedron]", "Br": "1 Li at 2.72 Å, 1 Np at 2.77 Å and 1 Ag at 2.85 Å"}, "shortest_distances_of_other_pairs_Å": {"Li–Np": 3.96}, "lowest_mixture_of_other_formulas": [{"formula": "Ag2NpBr6", "space_group": "R-3", "share_of_atoms": 0.5, "formation_energy_eV_per_atom": -1.099, "structure_is_from": "Alexandria"}, {"formula": "Li2NpBr6", "space_group": "P-31c", "share_of_atoms": 0.5, "formation_energy_eV_per_atom": -1.696, "structure_is_by_analogy": true}], "energy_above_that_mixture_meV_per_atom": 5}, "notes_on_the_results": {"notes": ["Another state ties with parallel spins, which are shown by convention.", "Through its 6 Br, Li shares edges with 3 Np, and corners with 6 Ag. Through its 6 Br, Ag shares corners with 6 Li and 6 Np. Through its 6 Br, Np shares edges with 3 Li, and corners with 6 Ag.", "The magnetic order is undecided, since the lowest states are too close to rank with confidence.", "The band gap is indirect, from M to Γ. Both edges of the gap belong to the majority spin. The least direct gap within one spin lies at a point near k = (0.47, 0.05, 0.22). r²SCAN puts the filled 5f levels of neptunium too high and the empty ones too low, so the real gap may be much wider than r²SCAN's, as it was by 1.5 to 2 eV in our tests of three dioxides. Here k is in the reciprocal axes of the conventional cell."]}, "run_times": {"relaxation_and_ground_state": ["The learned potential PET-OMat, first guess at the structure, which DFT may not use (18 atoms): 8 s on 4 vCPUs (Intel Xeon).", "r²SCAN+rVV10 single point, 5 runs (18 atoms): from 24 s (18 k-points, light settings) to 1.8 min (32 k-points, spin-polarised) on 4 vCPUs (Intel Xeon), summing to 4.7 min.", "r²SCAN+rVV10 single point, 8 runs (spin-polarised): from 46 s (18 atoms, 75 k-points) to 2.6 min (36 atoms, 9 k-points, light settings) on 16 vCPUs (Intel Xeon), summing to 10 min.", "r²SCAN+rVV10 relaxation, 3 runs (18 atoms, spin-polarised): from 2.1 min (108 k-points, 4 steps) to 3.0 min (75 k-points, 5 steps) on 16 vCPUs (Intel Xeon), summing to 7.9 min.", "r²SCAN+rVV10 single point with band energies, 7 runs (18 atoms, spin-polarised): from 36 s to 2.3 min (both of those: 75 k-points, bands at 27 k-points) on 16 vCPUs (Intel Xeon), summing to 8.1 min.", "r²SCAN+rVV10+SOC single point with band energies (18 atoms, 18 k-points, bands at 12 k-points): 4.7 min on 16 vCPUs (Intel Xeon).", "Together these used 8.6 vCPU-hours."]}}